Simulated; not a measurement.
{"formula": "Sr2PdZnAl6", "space_group": "R-3", "property": "Bader charges", "method": {"name": "r²SCAN, with Bader's analysis of the density", "program": "our DFT code", "known_error": "In our tests on over 100 crystals, our DFT code's and VASP's mean charges of an element differed by 0.01 e in the median, and by about 0.3 e at most, in perchlorates, where our DFT code's match a calculation with all the electrons."}, "notes": ["A Bader charge is not an oxidation state: in a salt it's usually smaller, and in an alloy it also counts how the atoms share the space.", "Our own script averages the atoms' charges, and gives any maximum of the density on a bond between two like atoms of a non-metal or metalloid to those atoms.", "Electrons between the atoms, as in an electride, count as an atom's unless the density has a maximum there."], "values": {"mean_charges_e": {"Sr": 1.32, "Pd": -3.32, "Zn": -1.04, "Al": 0.29}, "mean_basin_volumes_Å3": {"Sr": 21.6, "Pd": 36.2, "Zn": 26.7, "Al": 18.8}}, "structure": {"cell": {"a": 6.611, "c": 17.317}, "sites": [["Sr", "6c", 0, 0, 0.1902], ["Pd", "3a", 0, 0, 0], ["Zn", "3b", 0, 0, 0.5], ["Al", "18f", 0.0552, 0.2548, 0.6267]], "relaxed_in": "r²SCAN", "starting_structure": "a calculated one from the Alexandria database"}, "ground_state": {"method": "r²SCAN", "program": "our DFT code", "energy_above_hull_meV_per_atom": 93, "magnetic_order": "none"}, "run_times": {"this_property": ["Our DFT code, r²SCAN single point with Bader charges (10 atoms, 432 k-points): 6 s on 16 vCPUs (AMD EPYC)."]}}